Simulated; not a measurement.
{"formula": "Rb2K3AgBr6", "space_group": "C2/m", "property": "electric field gradients and quadrupole couplings", "method": {"name": "r²SCAN+rVV10", "program": "dft", "known_error": "In our tests on 74 crystals, 83 quadrupole couplings of various elements lay typically 10% from the measured ones, and within 25% four times in five, though small ones can be far off."}, "notes": ["The gradients are for atoms at rest. Vzz is the tensor's principal value of largest size. A coupling is the size of eQVzz/h, for the isotope's tabulated quadrupole moment Q (Stone, IAEA, INDC(NDS)-0833, 2021). A site's number counts its element's sites in the structure's order.", "The remaining notes are on the crystal's structure and ground state.", "r²SCAN+rVV10 puts Cu's and Ag's filled d levels too high, so such a compound's gap is typically 1 to 2 eV too narrow, and can close."], "structure": {"cell": {"a": 8.012, "b": 13.866, "c": 7.906, "beta": 109.48}, "sites": [["Rb", "4g", 0, 0.1672, 0], ["K", "2c", 0, 0, 0.5], ["K", "4h", 0, 0.3295, 0.5], ["Ag", "2b", 0, 0.5, 0], ["Br", "4i", 0.291, 0, 0.2292], ["Br", "8j", 0.2599, 0.155, 0.7488]], "relaxed_in": "r²SCAN+rVV10", "starting_structure": "a calculated one from the Alexandria database"}, "values": {"sites": {"Rb": {"Vzz_1e21_V_per_m2": 1.35, "asymmetry": 0.69, "isotope": "87Rb", "quadrupole_coupling_size_MHz": 4.35, "highest_NQR_line_MHz": 2.34}, "K1": {"Vzz_1e21_V_per_m2": 2.48, "asymmetry": 0.39, "isotope": "39K", "quadrupole_coupling_size_MHz": 3.62, "highest_NQR_line_MHz": 1.85}, "K2": {"Vzz_1e21_V_per_m2": -0.88, "asymmetry": 0.61, "isotope": "39K", "quadrupole_coupling_size_MHz": 1.29, "highest_NQR_line_MHz": 0.682}, "Ag": {"Vzz_1e21_V_per_m2": -4.82, "asymmetry": 0.2}, "Br1": {"Vzz_1e21_V_per_m2": 11.4, "asymmetry": 0.15, "Vzz_axis": "towards a neighbouring Ag", "isotope": "79Br", "quadrupole_coupling_size_MHz": 84.8, "highest_NQR_line_MHz": 42.6}, "Br2": {"Vzz_1e21_V_per_m2": 5.71, "asymmetry": 0.23, "Vzz_axis": "along its bonds to Ag and K", "isotope": "79Br", "quadrupole_coupling_size_MHz": 42.6, "highest_NQR_line_MHz": 21.5}}}, "ground_state": {"method": "r²SCAN+rVV10", "program": "dft", "energy_above_hull_meV_per_atom": 46, "magnetic_order": "none"}, "notes_on_the_results": {"notes": ["By Löwdin's projections, Br1's p orbital along the axis of Vzz holds 1.86 electrons, and the two across it 1.93 each on average; Br2's p orbital along the axis of Vzz holds 1.90 electrons, and the two across it 1.93 each on average. These counts move charge from anions to cations, so they compare only between sites with like neighbours, and to about 0.03 electron. In our tests an imbalance of under 0.2 electron followed the gradient poorly."]}, "run_times": {"this_property": ["r²SCAN+rVV10 single point with electric field gradients (12 atoms, 96 k-points): 11 s on 16 vCPUs (Intel Xeon).", "r²SCAN+rVV10 single point (12 atoms, 96 k-points): 14 s on 16 vCPUs (Intel Xeon).", "Together these used 6.7 vCPU-minutes."]}}